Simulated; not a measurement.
{"material": "amorphous Zr₀.₆Ge₀.₄O₂ on 4H-SiC", "family": "amorphous insulators on GaN and silicon carbide", "design": {"channel": "4H-SiC", "host": "Zr", "guest": "Ge", "share": 0.4, "nitrogen": 0}, "what": "one periodic stack of amorphous Zr₀.₆Ge₀.₄O₂ and 4H-SiC(0001), with two interfaces", "formula": "Zr20C120Ge13H24O78Si120", "method": "Quenched from the melt with the learned potential PET-MAD, and partly relaxed in r²SCAN with the channel's inner planes held. The barriers use this stack's line-up, HSE06 edges for the channel, and dielectric-dependent PBE0 edges for the vibrating glass. The channel is two mirrored halves, whose backs are capped with hydrogen and face each other across a gap.", "check_against_measurements": {"summary": "Barriers for holes were compared with 18 photoemission values from three groups, mostly of simple oxides on GaN. A change of insulator within one group's values was 0.63 eV off, against 1.03 eV for predicting no change, but among the metal oxides alone it was hardly better than predicting no change. Barriers for electrons failed the same check (1.6 eV off, no better than no change), and oxynitrides, the interface's own dipole and the other properties are unchecked.", "properties": {"barrier for holes": {"bar": "missed, with an error in a change of 0.63 eV, where 0.5 was allowed and predicting no change gives 1.03", "least_change_taken_as_resolved": "0.65 eV"}}, "failed": {"barrier for electrons": "an error in a change of 1.63 eV, against a bar of 0.50 and 1.60 for predicting no change"}}, "known_limit": "Against 12 measured cases on GaN and SiC, ten of this method's conduction edges were within about 0.8 eV, as often high as low. MgO's was about 3 eV too low, and that of an oxide of Al and Ti 1.5 eV too high. So a change in the barrier for electrons between insulators was no better than predicting none.", "caveats": ["By our own rule, a cell is partly crystallised if its cations' strongest Bragg peak is over half a perfect crystal's. Glassy ones have 0.15 to 0.4 of it, and some lie between.", "The hybrid's gaps of these glasses can miss those of real films by about 2 eV either way. Silica's is 9.9 eV against a measured 8.9 (Afanas'ev and Stesmans, 2000), and MgO's barriers on GaN are 2.3 eV for holes and 0.1 for electrons, against a measured 1.2 and 2.8 (Supardan and colleagues, 2019)."], "quench_ps": 13.8, "partly_crystallised": false, "strongest_bragg_peak_of_the_cations": 0.218, "barriers_ev": {"electrons": 0.376, "holes": 2.609}, "r2scan_gap_at_one_k_point_ev": 2.372, "largest_force_left_ev_angstrom": 0.08, "structure_from_learned_potential": {"lattice_angstrom": [[9.228, 5.328, 0.0], [-9.228, 5.328, 0.0], [0.0, 0.0, 44.939]], "sites_fractional": [["Si", 0.9967, 0.5041, 0.6105], ["Si", 0.1668, 0.8383, 0.6098], ["Si", 0.9967, 0.9992, 0.6077], ["Si", 0.1671, 0.3351, 0.6087], ["Si", 0.3308, 0.673, 0.6108], ["Si", 0.3312, 0.1696, 0.609], ["Si", 0.5003, 0.5074, 0.61], ["Si", 0.6641, 0.8374, 0.6079], ["Si", 0.4975, 0.0013, 0.6086], ["Si", 0.6579, 0.3325, 0.6122], ["Si", 0.828, 0.669, 0.6107], ["Si", 0.834, 0.1691, 0.6098], ["C", 0.1637, 0.6689, 0.596], ["C", 0.3323, 0.004, 0.5949], ["C", 0.1646, 0.1676, 0.5949], ["C", 0.3322, 0.5043, 0.597], ["C", 0.4971, 0.8348, 0.5949], ["C", 0.498, 0.3382, 0.5962], ["C", 0.6651, 0.6699, 0.595], ["C", 0.8316, 0.0032, 0.5948], ["C", 0.667, 0.1707, 0.5971], ["C", 0.8267, 0.4999, 0.5976], ["C", 0.9967, 0.8322, 0.5962], ["C", 0.9998, 0.3371, 0.5963], ["Si", 0.1662, 0.667, 0.5541], ["Si", 0.333, 0.0005, 0.5535], ["Si", 0.1665, 0.1667, 0.5533], ["Si", 0.3332, 0.5009, 0.5541], ["Si", 0.4991, 0.8332, 0.5535], ["Si", 0.5002, 0.3344, 0.5541], ["Si", 0.6665, 0.6668, 0.5535], ["Si", 0.8328, 0.0007, 0.5533], ["Si", 0.667, 0.1679, 0.5543], ["Si", 0.8316, 0.4997, 0.5546], ["Si", 0.9993, 0.8326, 0.5539], ["Si", 1.0, 0.3341, 0.554], ["C", 0.1667, 0.5, 0.5399], ["C", 0.3333, 0.8333, 0.5399], ["C", 0.1667, 1.0, 0.5399], ["C", 0.3333, 0.3333, 0.5399], ["C", 0.5, 0.6667, 0.5399], ["C", 0.5, 0.1667, 0.5399], ["C", 0.6667, 0.5, 0.5399], ["C", 0.8333, 0.8333, 0.5399], ["C", 0.6667, 1.0, 0.5399], ["C", 0.8333, 0.3333, 0.5399], ["C", 0.0, 0.6667, 0.5399], ["C", 0.0, 0.1667, 0.5399], ["Si", 0.1667, 0.5, 0.4977], ["Si", 0.3333, 0.8333, 0.4977], ["Si", 0.1667, 1.0, 0.4977], ["Si", 0.3333, 0.3333, 0.4977], ["Si", 0.5, 0.6667, 0.4977], ["Si", 0.5, 0.1667, 0.4977], ["Si", 0.6667, 0.5, 0.4977], ["Si", 0.8333, 0.8333, 0.4977], ["Si", 0.6667, 1.0, 0.4977], ["Si", 0.8333, 0.3333, 0.4977], ["Si", 0.0, 0.6667, 0.4977], ["Si", 0.0, 0.1667, 0.4977], ["C", 0.1667, 0.6667, 0.4837], ["C", 0.3333, 0.0, 0.4837], ["C", 0.1667, 0.1667, 0.4837], ["C", 0.3333, 0.5, 0.4837], ["C", 0.5, 0.8333, 0.4837], ["C", 0.5, 0.3333, 0.4837], ["C", 0.6667, 0.6667, 0.4837], ["C", 0.8333, 0.0, 0.4837], ["C", 0.6667, 0.1667, 0.4837], ["C", 0.8333, 0.5, 0.4837], ["C", 0.0, 0.8333, 0.4837], ["C", 0.0, 0.3333, 0.4837], ["Si", 0.1667, 0.6667, 0.4417], ["Si", 0.3333, 0.0, 0.4417], ["Si", 0.1667, 0.1667, 0.4417], ["Si", 0.3333, 0.5, 0.4417], ["Si", 0.5, 0.8333, 0.4417], ["Si", 0.5, 0.3333, 0.4417], ["Si", 0.6667, 0.6667, 0.4417], ["Si", 0.8333, 0.0, 0.4417], ["Si", 0.6667, 0.1667, 0.4417], ["Si", 0.8333, 0.5, 0.4417], ["Si", 0.0, 0.8333, 0.4417], ["Si", 0.0, 0.3333, 0.4417], ["C", 1.0, 0.5, 0.4278], ["C", 0.1667, 0.8333, 0.4278], ["C", 0.0, 0.0, 0.4278], ["C", 0.1667, 0.3333, 0.4278], ["C", 0.3333, 0.6667, 0.4278], ["C", 0.3333, 0.1667, 0.4278], ["C", 0.5, 0.5, 0.4278], ["C", 0.6667, 0.8333, 0.4278], ["C", 0.5, 1.0, 0.4278], ["C", 0.6667, 0.3333, 0.4278], ["C", 0.8333, 0.6667, 0.4278], ["C", 0.8333, 0.1667, 0.4278], ["Si", 1.0, 0.5, 0.3857], ["Si", 0.1667, 0.8333, 0.3857], ["Si", 0.0, 0.0, 0.3857], ["Si", 0.1667, 0.3333, 0.3857], ["Si", 0.3333, 0.6667, 0.3857], ["Si", 0.3333, 0.1667, 0.3857], ["Si", 0.5, 0.5, 0.3857], ["Si", 0.6667, 0.8333, 0.3857], ["Si", 0.5, 1.0, 0.3857], ["Si", 0.6667, 0.3333, 0.3857], ["Si", 0.8333, 0.6667, 0.3857], ["Si", 0.8333, 0.1667, 0.3857], ["C", 0.1667, 0.6667, 0.3717], ["C", 0.3333, 0.0, 0.3717], ["C", 0.1667, 0.1667, 0.3717], ["C", 0.3333, 0.5, 0.3717], ["C", 0.5, 0.8333, 0.3717], ["C", 0.5, 0.3333, 0.3717], ["C", 0.6667, 0.6667, 0.3717], ["C", 0.8333, 0.0, 0.3717], ["C", 0.6667, 0.1667, 0.3717], ["C", 0.8333, 0.5, 0.3717], ["C", 0.0, 0.8333, 0.3717], ["C", 0.0, 0.3333, 0.3717], ["H", 0.1667, 0.6667, 0.3478], ["H", 0.3333, 0.0, 0.3478], ["H", 0.1667, 0.1667, 0.3478], ["H", 0.3333, 0.5, 0.3478], ["H", 0.5, 0.8333, 0.3478], ["H", 0.5, 0.3333, 0.3478], ["H", 0.6667, 0.6667, 0.3478], ["H", 0.8333, 0.0, 0.3478], ["H", 0.6667, 0.1667, 0.3478], ["H", 0.8333, 0.5, 0.3478], ["H", 0.0, 0.8333, 0.3478], ["H", 0.0, 0.3333, 0.3478], ["Si", 0.9966, 0.4991, 0.0007], ["Si", 0.1689, 0.8353, 0.0008], ["Si", 0.0016, 0.9996, 0.9991], ["Si", 0.1663, 0.3383, 0.9967], ["Si", 0.3309, 0.6665, 0.9983], ["Si", 0.3363, 0.1686, 0.9983], ["Si", 0.499, 0.4999, 0.9985], ["Si", 0.6661, 0.8348, 0.9992], ["Si", 0.4978, 0.0006, 0.0005], ["Si", 0.668, 0.3355, 0.0016], ["Si", 0.8339, 0.668, 0.0002], ["Si", 0.8325, 0.1669, 0.001], ["C", 0.1648, 0.6654, 0.0137], ["C", 0.3335, 0.0027, 0.0142], ["C", 0.1681, 0.1705, 0.0116], ["C", 0.3332, 0.5008, 0.0126], ["C", 0.498, 0.8326, 0.0136], ["C", 0.501, 0.3349, 0.0137], ["C", 0.6657, 0.6672, 0.0129], ["C", 0.8344, 0.001, 0.0134], ["C", 0.6666, 0.1678, 0.0146], ["C", 0.833, 0.5013, 0.0146], ["C", 0.0004, 0.834, 0.0146], ["C", 0.9997, 0.3337, 0.0137], ["Si", 0.1665, 0.6663, 0.0558], ["Si", 0.3333, 0.0008, 0.056], ["Si", 0.1671, 0.1678, 0.0548], ["Si", 0.3333, 0.5, 0.0551], ["Si", 0.4993, 0.8326, 0.0556], ["Si", 0.4999, 0.3335, 0.0558], ["Si", 0.6661, 0.6667, 0.0554], ["Si", 0.8337, 0.0001, 0.0557], ["Si", 0.6665, 0.1668, 0.0564], ["Si", 0.8335, 0.5005, 0.0564], ["Si", 0.0001, 0.8336, 0.0561], ["Si", 0.0005, 0.3333, 0.0558], ["C", 0.1667, 0.5, 0.0699], ["C", 0.3333, 0.8333, 0.0699], ["C", 0.1667, 1.0, 0.0699], ["C", 0.3333, 0.3333, 0.0699], ["C", 0.5, 0.6667, 0.0699], ["C", 0.5, 0.1667, 0.0699], ["C", 0.6667, 0.5, 0.0699], ["C", 0.8333, 0.8333, 0.0699], ["C", 0.6667, 1.0, 0.0699], ["C", 0.8333, 0.3333, 0.0699], ["C", 0.0, 0.6667, 0.0699], ["C", 0.0, 0.1667, 0.0699], ["Si", 0.1667, 0.5, 0.1121], ["Si", 0.3333, 0.8333, 0.1121], ["Si", 0.1667, 1.0, 0.1121], ["Si", 0.3333, 0.3333, 0.1121], ["Si", 0.5, 0.6667, 0.1121], ["Si", 0.5, 0.1667, 0.1121], ["Si", 0.6667, 0.5, 0.1121], ["Si", 0.8333, 0.8333, 0.1121], ["Si", 0.6667, 1.0, 0.1121], ["Si", 0.8333, 0.3333, 0.1121], ["Si", 0.0, 0.6667, 0.1121], ["Si", 0.0, 0.1667, 0.1121], ["C", 0.1667, 0.6667, 0.1261], ["C", 0.3333, 0.0, 0.1261], ["C", 0.1667, 0.1667, 0.1261], ["C", 0.3333, 0.5, 0.1261], ["C", 0.5, 0.8333, 0.1261], ["C", 0.5, 0.3333, 0.1261], ["C", 0.6667, 0.6667, 0.1261], ["C", 0.8333, 0.0, 0.1261], ["C", 0.6667, 0.1667, 0.1261], ["C", 0.8333, 0.5, 0.1261], ["C", 0.0, 0.8333, 0.1261], ["C", 0.0, 0.3333, 0.1261], ["Si", 0.1667, 0.6667, 0.1681], ["Si", 0.3333, 0.0, 0.1681], ["Si", 0.1667, 0.1667, 0.1681], ["Si", 0.3333, 0.5, 0.1681], ["Si", 0.5, 0.8333, 0.1681], ["Si", 0.5, 0.3333, 0.1681], ["Si", 0.6667, 0.6667, 0.1681], ["Si", 0.8333, 0.0, 0.1681], ["Si", 0.6667, 0.1667, 0.1681], ["Si", 0.8333, 0.5, 0.1681], ["Si", 0.0, 0.8333, 0.1681], ["Si", 0.0, 0.3333, 0.1681], ["C", 1.0, 0.5, 0.182], ["C", 0.1667, 0.8333, 0.182], ["C", 0.0, 0.0, 0.182], ["C", 0.1667, 0.3333, 0.182], ["C", 0.3333, 0.6667, 0.182], ["C", 0.3333, 0.1667, 0.182], ["C", 0.5, 0.5, 0.182], ["C", 0.6667, 0.8333, 0.182], ["C", 0.5, 1.0, 0.182], ["C", 0.6667, 0.3333, 0.182], ["C", 0.8333, 0.6667, 0.182], ["C", 0.8333, 0.1667, 0.182], ["Si", 1.0, 0.5, 0.2241], ["Si", 0.1667, 0.8333, 0.2241], ["Si", 0.0, 0.0, 0.2241], ["Si", 0.1667, 0.3333, 0.2241], ["Si", 0.3333, 0.6667, 0.2241], ["Si", 0.3333, 0.1667, 0.2241], ["Si", 0.5, 0.5, 0.2241], ["Si", 0.6667, 0.8333, 0.2241], ["Si", 0.5, 1.0, 0.2241], ["Si", 0.6667, 0.3333, 0.2241], ["Si", 0.8333, 0.6667, 0.2241], ["Si", 0.8333, 0.1667, 0.2241], ["C", 0.1667, 0.6667, 0.2381], ["C", 0.3333, 0.0, 0.2381], ["C", 0.1667, 0.1667, 0.2381], ["C", 0.3333, 0.5, 0.2381], ["C", 0.5, 0.8333, 0.2381], ["C", 0.5, 0.3333, 0.2381], ["C", 0.6667, 0.6667, 0.2381], ["C", 0.8333, 0.0, 0.2381], ["C", 0.6667, 0.1667, 0.2381], ["C", 0.8333, 0.5, 0.2381], ["C", 0.0, 0.8333, 0.2381], ["C", 0.0, 0.3333, 0.2381], ["H", 0.1667, 0.6667, 0.262], ["H", 0.3333, 0.0, 0.262], ["H", 0.1667, 0.1667, 0.262], ["H", 0.3333, 0.5, 0.262], ["H", 0.5, 0.8333, 0.262], ["H", 0.5, 0.3333, 0.262], ["H", 0.6667, 0.6667, 0.262], ["H", 0.8333, 0.0, 0.262], ["H", 0.6667, 0.1667, 0.262], ["H", 0.8333, 0.5, 0.262], ["H", 0.0, 0.8333, 0.262], ["H", 0.0, 0.3333, 0.262], ["O", 0.2608, 0.8834, 0.7387], ["O", 0.4487, 0.1792, 0.8271], ["Ge", 0.6958, 0.5847, 0.8766], ["Zr", 0.8214, 0.4054, 0.7519], ["O", 0.3509, 0.1364, 0.7654], ["Ge", 0.6966, 0.9506, 0.7726], ["O", 0.1591, 0.3599, 0.9606], ["O", 0.7537, 0.0051, 0.8959], ["O", 0.2386, 0.3092, 0.7371], ["O", 0.1056, 0.3381, 0.8039], ["O", 0.7509, 0.825, 0.7873], ["Zr", 0.02, 0.1071, 0.7398], ["O", 0.4199, 0.0822, 0.693], ["O", 0.9845, 0.5086, 0.6463], ["O", 0.4941, 0.8944, 0.7062], ["O", 0.8198, 0.1695, 0.9636], ["O", 0.3314, 0.1803, 0.6453], ["O", 0.1284, 0.6831, 0.6965], ["O", 0.9616, 0.334, 0.7536], ["Zr", 0.4628, 0.0479, 0.7369], ["O", 0.5419, 0.7867, 0.7563], ["O", 0.6137, 0.0456, 0.8546], ["O", 0.8762, 0.6615, 0.8617], ["O", 0.3868, 0.5928, 0.7068], ["O", 0.7865, 0.0796, 0.8046], ["Ge", 0.4719, 0.2394, 0.6717], ["O", 0.1194, 0.6943, 0.9113], ["Ge", 0.5311, 0.7581, 0.7182], ["Zr", 0.5968, 0.6263, 0.8116], ["Zr", 0.5755, 0.8549, 0.8712], ["O", 0.5958, 0.281, 0.7369], ["O", 0.1969, 0.5983, 0.751], ["O", 0.8089, 0.6731, 0.6475], ["Ge", 0.0017, 0.1568, 0.6602], ["O", 0.68, 0.5093, 0.9102], ["O", 0.1991, 0.1579, 0.8347], ["O", 0.6438, 0.7062, 0.8636], ["Zr", 0.3364, 0.8546, 0.6716], ["Zr", 0.6157, 0.1433, 0.8146], ["O", 0.3603, 0.1834, 0.9622], ["O", 0.0954, 0.8354, 0.7979], ["O", 0.0022, 0.9824, 0.963], ["Zr", 0.9857, 0.127, 0.821], ["O", 0.9925, 0.0034, 0.644], ["Ge", 0.9949, 0.5011, 0.6847], ["Ge", 0.8205, 0.3188, 0.9442], ["O", 0.052, 0.5611, 0.8515], ["O", 0.9199, 0.9329, 0.8407], ["Zr", 0.8468, 0.5008, 0.8257], ["O", 0.0819, 0.405, 0.6915], ["Ge", 0.1291, 0.7045, 0.7362], ["Zr", 0.0078, 0.8223, 0.9415], ["O", 0.44, 0.3485, 0.6972], ["O", 0.3306, 0.691, 0.6469], ["Zr", 0.1818, 0.4589, 0.8492], ["Zr", 0.9301, 0.8086, 0.774], ["Ge", 0.3625, 0.7747, 0.8174], ["O", 0.6712, 0.7366, 0.7002], ["Zr", 0.3969, 0.3016, 0.8531], ["O", 0.3788, 0.4733, 0.8389], ["Ge", 0.664, 0.6891, 0.6628], ["O", 0.9782, 0.4818, 0.9634], ["O", 0.4888, 0.9934, 0.6443], ["O", 0.4797, 0.828, 0.9089], ["O", 0.6679, 0.8487, 0.9632], ["O", 0.5978, 0.0537, 0.7694], ["O", 0.8439, 0.6694, 0.9638], ["O", 0.0682, 0.1586, 0.6949], ["O", 0.5334, 0.7886, 0.8204], ["O", 0.972, 0.5132, 0.7919], ["O", 0.9642, 0.8803, 0.9022], ["Ge", 0.9845, 0.8576, 0.8655], ["O", 0.6809, 0.3439, 0.9637], ["O", 0.6314, 0.3197, 0.6491], ["O", 0.9432, 0.3659, 0.9134], ["O", 0.9477, 0.6445, 0.747], ["O", 0.853, 0.1691, 0.6468], ["O", 0.404, 0.2876, 0.8962], ["O", 0.1718, 0.8386, 0.9647], ["O", 0.164, 0.3171, 0.6457], ["O", 0.6764, 0.1955, 0.9179], ["O", 0.6203, 0.467, 0.8445], ["O", 0.8111, 0.0339, 0.7421], ["O", 0.2439, 0.5975, 0.8076], ["O", 0.765, 0.3086, 0.847], ["Zr", 0.5061, 0.3413, 0.9358], ["Zr", 0.2464, 0.0374, 0.805], ["O", 0.6641, 0.8344, 0.6443], ["O", 0.7861, 0.6258, 0.8011], ["O", 0.1816, 0.8502, 0.6456], ["O", 0.51, 0.5293, 0.6471], ["O", 0.3304, 0.7529, 0.8574], ["Zr", 0.8054, 0.2064, 0.881], ["Ge", 0.1588, 0.7186, 0.8739], ["Ge", 0.1014, 0.467, 0.7793], ["O", 0.4987, 0.486, 0.962], ["O", 0.1565, 0.8743, 0.8587], ["O", 0.3112, 0.6568, 0.9622], ["O", 0.0544, 0.0562, 0.784], ["O", 0.7061, 0.3363, 0.7929], ["Zr", 0.164, 0.517, 0.933], ["O", 0.5033, 0.0054, 0.9646], ["O", 0.5052, 0.4891, 0.7776], ["O", 0.3846, 0.9382, 0.806], ["Zr", 0.6249, 0.9707, 0.9366], ["Zr", 0.2586, 0.3939, 0.6951], ["Zr", 0.4405, 0.3365, 0.7475], ["O", 0.8411, 0.4336, 0.7058], ["O", 0.9999, 0.2545, 0.8579], ["O", 0.9892, 0.9141, 0.7349], ["O", 0.228, 0.4986, 0.8922]]}, "structure_after_r2scan": {"lattice_angstrom": [[9.228, 5.328, 0.0], [-9.228, 5.328, 0.0], [0.0, 0.0, 44.939]], "sites_fractional": [["Si", 0.9987, 0.5021, 0.6106], ["Si", 0.1681, 0.8359, 0.61], ["Si", 0.9976, 0.9966, 0.6078], ["Si", 0.1679, 0.3322, 0.6088], ["Si", 0.3324, 0.6703, 0.6105], ["Si", 0.3323, 0.1672, 0.6094], ["Si", 0.5008, 0.5044, 0.6101], ["Si", 0.6652, 0.8353, 0.6081], ["Si", 0.4991, 0.9995, 0.6086], ["Si", 0.6601, 0.33, 0.612], ["Si", 0.8297, 0.6667, 0.6106], ["Si", 0.835, 0.1671, 0.61], ["C", 0.165, 0.667, 0.5961], ["C", 0.3334, 0.0023, 0.5952], ["C", 0.1658, 0.1652, 0.595], ["C", 0.3329, 0.5017, 0.597], ["C", 0.4986, 0.8333, 0.595], ["C", 0.499, 0.3358, 0.5965], ["C", 0.666, 0.6678, 0.5952], ["C", 0.8323, 0.001, 0.5949], ["C", 0.6681, 0.1685, 0.597], ["C", 0.829, 0.4981, 0.5977], ["C", 0.9983, 0.8305, 0.5963], ["C", 0.001, 0.3354, 0.5965], ["Si", 0.1664, 0.6667, 0.5541], ["Si", 0.3331, 0.0003, 0.5536], ["Si", 0.1668, 0.1662, 0.5534], ["Si", 0.3333, 0.5004, 0.5541], ["Si", 0.4994, 0.833, 0.5535], ["Si", 0.5002, 0.334, 0.5541], ["Si", 0.6665, 0.6665, 0.5536], ["Si", 0.8328, 0.0003, 0.5534], ["Si", 0.6673, 0.1673, 0.5542], ["Si", 0.832, 0.4994, 0.5546], ["Si", 0.9996, 0.8322, 0.5539], ["Si", 0.0001, 0.3338, 0.554], ["C", 0.1667, 0.5, 0.5399], ["C", 0.3333, 0.8333, 0.5399], ["C", 0.1667, 1.0, 0.5399], ["C", 0.3333, 0.3333, 0.5399], ["C", 0.5, 0.6667, 0.5399], ["C", 0.5, 0.1667, 0.5399], ["C", 0.6667, 0.5, 0.5399], ["C", 0.8333, 0.8333, 0.5399], ["C", 0.6667, 1.0, 0.5399], ["C", 0.8333, 0.3333, 0.5399], ["C", 0.0, 0.6667, 0.5399], ["C", 0.0, 0.1667, 0.5399], ["Si", 0.1667, 0.5, 0.4977], ["Si", 0.3333, 0.8333, 0.4977], ["Si", 0.1667, 1.0, 0.4977], ["Si", 0.3333, 0.3333, 0.4977], ["Si", 0.5, 0.6667, 0.4977], ["Si", 0.5, 0.1667, 0.4977], ["Si", 0.6667, 0.5, 0.4977], ["Si", 0.8333, 0.8333, 0.4977], ["Si", 0.6667, 1.0, 0.4977], ["Si", 0.8333, 0.3333, 0.4977], ["Si", 0.0, 0.6667, 0.4977], ["Si", 0.0, 0.1667, 0.4977], ["C", 0.1667, 0.6667, 0.4837], ["C", 0.3333, 0.0, 0.4837], ["C", 0.1667, 0.1667, 0.4837], ["C", 0.3333, 0.5, 0.4837], ["C", 0.5, 0.8333, 0.4837], ["C", 0.5, 0.3333, 0.4837], ["C", 0.6667, 0.6667, 0.4837], ["C", 0.8333, 0.0, 0.4837], ["C", 0.6667, 0.1667, 0.4837], ["C", 0.8333, 0.5, 0.4837], ["C", 0.0, 0.8333, 0.4837], ["C", 0.0, 0.3333, 0.4837], ["Si", 0.1667, 0.6667, 0.4417], ["Si", 0.3333, 0.0, 0.4417], ["Si", 0.1667, 0.1667, 0.4417], ["Si", 0.3333, 0.5, 0.4417], ["Si", 0.5, 0.8333, 0.4417], ["Si", 0.5, 0.3333, 0.4417], ["Si", 0.6667, 0.6667, 0.4417], ["Si", 0.8333, 0.0, 0.4417], ["Si", 0.6667, 0.1667, 0.4417], ["Si", 0.8333, 0.5, 0.4417], ["Si", 0.0, 0.8333, 0.4417], ["Si", 0.0, 0.3333, 0.4417], ["C", 1.0, 0.5, 0.4278], ["C", 0.1667, 0.8333, 0.4278], ["C", 0.0, 0.0, 0.4278], ["C", 0.1667, 0.3333, 0.4278], ["C", 0.3333, 0.6667, 0.4278], ["C", 0.3333, 0.1667, 0.4278], ["C", 0.5, 0.5, 0.4278], ["C", 0.6667, 0.8333, 0.4278], ["C", 0.5, 1.0, 0.4278], ["C", 0.6667, 0.3333, 0.4278], ["C", 0.8333, 0.6667, 0.4278], ["C", 0.8333, 0.1667, 0.4278], ["Si", 1.0, 0.5, 0.3857], ["Si", 0.1667, 0.8333, 0.3857], ["Si", 0.0, 0.0, 0.3857], ["Si", 0.1667, 0.3333, 0.3857], ["Si", 0.3333, 0.6667, 0.3857], ["Si", 0.3333, 0.1667, 0.3857], ["Si", 0.5, 0.5, 0.3857], ["Si", 0.6667, 0.8333, 0.3857], ["Si", 0.5, 1.0, 0.3857], ["Si", 0.6667, 0.3333, 0.3857], ["Si", 0.8333, 0.6667, 0.3857], ["Si", 0.8333, 0.1667, 0.3857], ["C", 0.1667, 0.6667, 0.3717], ["C", 0.3333, 0.0, 0.3717], ["C", 0.1667, 0.1667, 0.3717], ["C", 0.3333, 0.5, 0.3717], ["C", 0.5, 0.8333, 0.3717], ["C", 0.5, 0.3333, 0.3717], ["C", 0.6667, 0.6667, 0.3717], ["C", 0.8333, 0.0, 0.3717], ["C", 0.6667, 0.1667, 0.3717], ["C", 0.8333, 0.5, 0.3717], ["C", 0.0, 0.8333, 0.3717], ["C", 0.0, 0.3333, 0.3717], ["H", 0.1667, 0.6667, 0.3478], ["H", 0.3333, 0.0, 0.3478], ["H", 0.1667, 0.1667, 0.3478], ["H", 0.3333, 0.5, 0.3478], ["H", 0.5, 0.8333, 0.3478], ["H", 0.5, 0.3333, 0.3478], ["H", 0.6667, 0.6667, 0.3478], ["H", 0.8333, 0.0, 0.3478], ["H", 0.6667, 0.1667, 0.3478], ["H", 0.8333, 0.5, 0.3478], ["H", 0.0, 0.8333, 0.3478], ["H", 0.0, 0.3333, 0.3478], ["Si", 0.9968, 0.4971, 0.0006], ["Si", 0.1682, 0.8336, 0.0008], ["Si", 0.0009, 0.9999, 0.0001], ["Si", 0.1665, 0.3361, 0.9977], ["Si", 0.3308, 0.6645, 0.9988], ["Si", 0.3361, 0.167, 0.999], ["Si", 0.4994, 0.4988, 0.999], ["Si", 0.6661, 0.8334, 0.0001], ["Si", 0.498, 0.9985, 0.0006], ["Si", 0.6684, 0.3331, 0.0015], ["Si", 0.8333, 0.6667, 0.0007], ["Si", 0.8324, 0.1652, 0.0014], ["C", 0.1647, 0.6643, 0.0136], ["C", 0.3334, 0.0007, 0.0142], ["C", 0.1684, 0.1692, 0.0122], ["C", 0.3337, 0.4995, 0.013], ["C", 0.4978, 0.8311, 0.0137], ["C", 0.5017, 0.3337, 0.0138], ["C", 0.6656, 0.666, 0.0133], ["C", 0.8339, 0.9998, 0.014], ["C", 0.6662, 0.166, 0.0146], ["C", 0.833, 0.4998, 0.0144], ["C", 0.0003, 0.8333, 0.0147], ["C", 0.9996, 0.3323, 0.0139], ["Si", 0.1662, 0.6659, 0.0558], ["Si", 0.3332, 0.0003, 0.056], ["Si", 0.1672, 0.1675, 0.0551], ["Si", 0.3334, 0.4998, 0.0553], ["Si", 0.4991, 0.8322, 0.0557], ["Si", 0.5002, 0.3333, 0.0559], ["Si", 0.666, 0.6664, 0.0556], ["Si", 0.8336, 1.0, 0.056], ["Si", 0.6663, 0.1664, 0.0563], ["Si", 0.8334, 0.5001, 0.0563], ["Si", 0.0001, 0.8333, 0.0562], ["Si", 0.0004, 0.3331, 0.0559], ["C", 0.1667, 0.5, 0.0699], ["C", 0.3333, 0.8333, 0.0699], ["C", 0.1667, 1.0, 0.0699], ["C", 0.3333, 0.3333, 0.0699], ["C", 0.5, 0.6667, 0.0699], ["C", 0.5, 0.1667, 0.0699], ["C", 0.6667, 0.5, 0.0699], ["C", 0.8333, 0.8333, 0.0699], ["C", 0.6667, 1.0, 0.0699], ["C", 0.8333, 0.3333, 0.0699], ["C", 0.0, 0.6667, 0.0699], ["C", 0.0, 0.1667, 0.0699], ["Si", 0.1667, 0.5, 0.1121], ["Si", 0.3333, 0.8333, 0.1121], ["Si", 0.1667, 1.0, 0.1121], ["Si", 0.3333, 0.3333, 0.1121], ["Si", 0.5, 0.6667, 0.1121], ["Si", 0.5, 0.1667, 0.1121], ["Si", 0.6667, 0.5, 0.1121], ["Si", 0.8333, 0.8333, 0.1121], ["Si", 0.6667, 1.0, 0.1121], ["Si", 0.8333, 0.3333, 0.1121], ["Si", 0.0, 0.6667, 0.1121], ["Si", 0.0, 0.1667, 0.1121], ["C", 0.1667, 0.6667, 0.1261], ["C", 0.3333, 0.0, 0.1261], ["C", 0.1667, 0.1667, 0.1261], ["C", 0.3333, 0.5, 0.1261], ["C", 0.5, 0.8333, 0.1261], ["C", 0.5, 0.3333, 0.1261], ["C", 0.6667, 0.6667, 0.1261], ["C", 0.8333, 0.0, 0.1261], ["C", 0.6667, 0.1667, 0.1261], ["C", 0.8333, 0.5, 0.1261], ["C", 0.0, 0.8333, 0.1261], ["C", 0.0, 0.3333, 0.1261], ["Si", 0.1667, 0.6667, 0.1681], ["Si", 0.3333, 0.0, 0.1681], ["Si", 0.1667, 0.1667, 0.1681], ["Si", 0.3333, 0.5, 0.1681], ["Si", 0.5, 0.8333, 0.1681], ["Si", 0.5, 0.3333, 0.1681], ["Si", 0.6667, 0.6667, 0.1681], ["Si", 0.8333, 0.0, 0.1681], ["Si", 0.6667, 0.1667, 0.1681], ["Si", 0.8333, 0.5, 0.1681], ["Si", 0.0, 0.8333, 0.1681], ["Si", 0.0, 0.3333, 0.1681], ["C", 1.0, 0.5, 0.182], ["C", 0.1667, 0.8333, 0.182], ["C", 0.0, 0.0, 0.182], ["C", 0.1667, 0.3333, 0.182], ["C", 0.3333, 0.6667, 0.182], ["C", 0.3333, 0.1667, 0.182], ["C", 0.5, 0.5, 0.182], ["C", 0.6667, 0.8333, 0.182], ["C", 0.5, 1.0, 0.182], ["C", 0.6667, 0.3333, 0.182], ["C", 0.8333, 0.6667, 0.182], ["C", 0.8333, 0.1667, 0.182], ["Si", 1.0, 0.5, 0.2241], ["Si", 0.1667, 0.8333, 0.2241], ["Si", 0.0, 0.0, 0.2241], ["Si", 0.1667, 0.3333, 0.2241], ["Si", 0.3333, 0.6667, 0.2241], ["Si", 0.3333, 0.1667, 0.2241], ["Si", 0.5, 0.5, 0.2241], ["Si", 0.6667, 0.8333, 0.2241], ["Si", 0.5, 1.0, 0.2241], ["Si", 0.6667, 0.3333, 0.2241], ["Si", 0.8333, 0.6667, 0.2241], ["Si", 0.8333, 0.1667, 0.2241], ["C", 0.1667, 0.6667, 0.2381], ["C", 0.3333, 0.0, 0.2381], ["C", 0.1667, 0.1667, 0.2381], ["C", 0.3333, 0.5, 0.2381], ["C", 0.5, 0.8333, 0.2381], ["C", 0.5, 0.3333, 0.2381], ["C", 0.6667, 0.6667, 0.2381], ["C", 0.8333, 0.0, 0.2381], ["C", 0.6667, 0.1667, 0.2381], ["C", 0.8333, 0.5, 0.2381], ["C", 0.0, 0.8333, 0.2381], ["C", 0.0, 0.3333, 0.2381], ["H", 0.1667, 0.6667, 0.262], ["H", 0.3333, 0.0, 0.262], ["H", 0.1667, 0.1667, 0.262], ["H", 0.3333, 0.5, 0.262], ["H", 0.5, 0.8333, 0.262], ["H", 0.5, 0.3333, 0.262], ["H", 0.6667, 0.6667, 0.262], ["H", 0.8333, 0.0, 0.262], ["H", 0.6667, 0.1667, 0.262], ["H", 0.8333, 0.5, 0.262], ["H", 0.0, 0.8333, 0.262], ["H", 0.0, 0.3333, 0.262], ["O", 0.2741, 0.8717, 0.7428], ["O", 0.4635, 0.1637, 0.8277], ["Ge", 0.7088, 0.5694, 0.8773], ["Zr", 0.8374, 0.3898, 0.7523], ["O", 0.3677, 0.128, 0.7656], ["Ge", 0.7096, 0.9352, 0.7727], ["O", 0.1612, 0.3545, 0.9615], ["O", 0.7636, 0.9921, 0.8976], ["O", 0.2508, 0.2907, 0.7362], ["O", 0.1203, 0.3234, 0.8043], ["O", 0.7621, 0.807, 0.787], ["Zr", 0.0335, 0.0908, 0.7392], ["O", 0.4256, 0.0739, 0.6938], ["O", 0.9896, 0.5063, 0.6467], ["O", 0.4941, 0.8782, 0.7068], ["O", 0.8204, 0.1652, 0.9642], ["O", 0.3343, 0.1756, 0.6461], ["O", 0.1396, 0.6809, 0.6975], ["O", 0.9773, 0.3181, 0.754], ["Zr", 0.4762, 0.0365, 0.7371], ["O", 0.5535, 0.7723, 0.7564], ["O", 0.6305, 0.0313, 0.8549], ["O", 0.8898, 0.6452, 0.8628], ["O", 0.3961, 0.5756, 0.7082], ["O", 0.8002, 0.0617, 0.8049], ["Ge", 0.4789, 0.229, 0.6713], ["O", 0.1372, 0.6794, 0.911], ["Ge", 0.5365, 0.745, 0.7184], ["Zr", 0.6107, 0.6112, 0.8118], ["Zr", 0.5893, 0.8405, 0.8722], ["O", 0.6109, 0.2678, 0.7376], ["O", 0.2105, 0.5856, 0.7513], ["O", 0.8117, 0.669, 0.6474], ["Ge", 0.0015, 0.1511, 0.66], ["O", 0.6897, 0.497, 0.9114], ["O", 0.2143, 0.1428, 0.8345], ["O", 0.6577, 0.6921, 0.8647], ["Zr", 0.3399, 0.8491, 0.6709], ["Zr", 0.6308, 0.1293, 0.815], ["O", 0.3596, 0.1805, 0.9628], ["O", 0.1085, 0.8223, 0.7997], ["O", 0.0001, 0.988, 0.9639], ["Zr", 0.0012, 0.1128, 0.8211], ["O", 0.9934, 0.9986, 0.6442], ["Ge", 0.0088, 0.4991, 0.6846], ["Ge", 0.8241, 0.3136, 0.9438], ["O", 0.0671, 0.548, 0.8516], ["O", 0.9343, 0.9176, 0.8404], ["Zr", 0.8624, 0.486, 0.8262], ["O", 0.1021, 0.4096, 0.6916], ["Ge", 0.1438, 0.6941, 0.7373], ["Zr", 0.0043, 0.8289, 0.9431], ["O", 0.4555, 0.3414, 0.6972], ["O", 0.3349, 0.6871, 0.6469], ["Zr", 0.1954, 0.4443, 0.85], ["Zr", 0.9454, 0.7955, 0.7749], ["Ge", 0.378, 0.7593, 0.8173], ["O", 0.6775, 0.7296, 0.6998], ["Zr", 0.411, 0.2865, 0.8536], ["O", 0.3925, 0.4581, 0.8397], ["Ge", 0.6667, 0.6843, 0.6621], ["O", 0.9793, 0.4768, 0.9631], ["O", 0.4918, 0.9929, 0.6445], ["O", 0.4882, 0.8174, 0.9089], ["O", 0.6691, 0.8458, 0.9639], ["O", 0.6111, 0.039, 0.7695], ["O", 0.8426, 0.6702, 0.9643], ["O", 0.0668, 0.1533, 0.6949], ["O", 0.5487, 0.7734, 0.8208], ["O", 0.9869, 0.4958, 0.7926], ["O", 0.973, 0.8707, 0.9013], ["Ge", 0.9977, 0.8415, 0.8652], ["O", 0.6812, 0.3366, 0.9633], ["O", 0.6371, 0.3141, 0.649], ["O", 0.9504, 0.3551, 0.9138], ["O", 0.9626, 0.6308, 0.7489], ["O", 0.8551, 0.1672, 0.6471], ["O", 0.4102, 0.2776, 0.8967], ["O", 0.1672, 0.8365, 0.9646], ["O", 0.1643, 0.31, 0.6457], ["O", 0.6854, 0.1854, 0.9172], ["O", 0.6343, 0.4508, 0.8455], ["O", 0.8253, 0.018, 0.7424], ["O", 0.2602, 0.5821, 0.8077], ["O", 0.781, 0.2937, 0.8471], ["Zr", 0.5063, 0.3377, 0.937], ["Zr", 0.2634, 0.0242, 0.8047], ["O", 0.665, 0.8304, 0.6447], ["O", 0.8018, 0.6131, 0.8025], ["O", 0.1837, 0.8445, 0.6459], ["O", 0.5103, 0.5248, 0.6474], ["O", 0.3456, 0.7381, 0.8575], ["Zr", 0.8202, 0.1921, 0.8816], ["Ge", 0.1752, 0.7056, 0.874], ["Ge", 0.1176, 0.4525, 0.7796], ["O", 0.5006, 0.4851, 0.9624], ["O", 0.1713, 0.861, 0.8597], ["O", 0.3127, 0.6532, 0.9626], ["O", 0.0673, 0.041, 0.784], ["O", 0.7212, 0.3223, 0.7933], ["Zr", 0.1703, 0.5102, 0.9334], ["O", 0.5039, 0.0005, 0.9646], ["O", 0.5197, 0.4741, 0.7781], ["O", 0.3994, 0.9239, 0.8071], ["Zr", 0.6264, 0.9651, 0.9371], ["Zr", 0.2682, 0.3814, 0.6942], ["Zr", 0.4553, 0.3259, 0.7467], ["O", 0.8584, 0.4244, 0.7068], ["O", 0.014, 0.2381, 0.8584], ["O", 0.0056, 0.8989, 0.7353], ["O", 0.2373, 0.4831, 0.8928]]}, "definitions": "The barrier for holes is the channel's valence edge less the insulator's, and that for electrons is the insulator's conduction edge less the channel's. By our own rule, the glass's valence edge passes over one filled level for every 20 anions, which in oxides usually puts it 0.2 to 0.7 eV under the highest, and with nitrogen can put it further. Its conduction edge passes over up to as many empty levels that are spread over fewer than ten atoms.", "run_times": ["r²SCAN and HSE06 on the channel's crystal (8 atoms): 8 s on 16 vCPUs (Intel Xeon).", "melt, quench and vibrations of the glass with PET-MAD, 6 runs (105 atoms): 1,960 to 2,184 s each on 4 vCPUs (AMD EPYC).", "r²SCAN relaxation of the glass in the DFT code, 6 runs (105 atoms): 187 to 581 s each on 16 vCPUs (AMD EPYC, Intel Xeon).", "levels of the glass in the DFT code, once with HSE06 and twice with dielectric-dependent PBE0, 6 runs (105 atoms): 316 to 490 s each on 16 vCPUs (AMD EPYC).", "melt and quench of the insulator on the channel with PET-MAD, 10 runs (279 atoms): 527 to 1,954 s each on 16 vCPUs (AMD EPYC, Intel Xeon).", "r²SCAN relaxation of the stack in the DFT code, 10 runs (375 atoms): 231 to 490 s each on 16 vCPUs (Intel Xeon)."]}